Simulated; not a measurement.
{"formula": "Ag3P2S8", "space_group": "P-3m1", "property": "plasma frequency and Fermi velocity", "method": {"name": "r²SCAN+rVV10", "program": "The DFT code and BoltzTraP2 26.3.1", "known_error": "In our tests on 28 metals, its plasma frequencies missed the measured ones by 13% in the median and were mostly too high, most of all in the magnets Fe and FeSn, at 1.7 and 2.6 times the measured."}, "notes": ["BoltzTraP2 interpolated the bands from 223 irreducible k-points. The sums over the Fermi surface are at 300 K, without spin–orbit coupling. The plasma frequency is Drude's, unscreened. All electrons are taken to have one mean free path λ, which isn't calculated. Correlations that make electrons heavier are left out.", "These are the figures of the magnetic order that is given, and can change much with that order.", "The remaining notes are on the crystal's structure and ground state.", "r²SCAN+rVV10 can give a metal moments that are too large, or that the real one lacks, and can choose the wrong order."], "caution": "Some of these results are doubtful; see the notes after them.", "values": {"plasma_frequency_eV": 0.55, "rms_fermi_velocity_1e5_m_per_s": 1.24, "resistivity_times_mean_free_path_1e-16_ohm_m2": 213, "lowest_plasma_frequency_eV": 0.52, "highest_plasma_frequency_eV": 0.6, "resistivity_times_mean_free_path_along_best_axis_1e-16_ohm_m2": 166, "resistivity_times_mean_free_path_along_worst_axis_1e-16_ohm_m2": 247, "spin_polarisation_of_current_percent": 3}, "structure": {"cell": {"a": 7.791, "c": 6.083}, "sites": [["Ag", "3e", 0.5, 0, 0], ["P", "2d", "1/3", "2/3", 0.3738], ["S", "2d", "1/3", "2/3", 0.6972], ["S", "6i", 0.1923, 0.8077, 0.2376]], "relaxed_in": "r²SCAN+rVV10", "starting_structure": "a calculated one from the Open Quantum Materials Database"}, "ground_state": {"method": "r²SCAN+rVV10", "program": "dft", "energy_above_hull_meV_per_atom": 95, "magnetic_order": "ferromagnetic", "kind_of_order_is_decided_in_this_method": false}, "notes_on_the_results": {"notes": ["The plasma frequency is 0.52 eV in the ab plane and 0.60 along c, with a root mean square of 0.55.", "The resistivity times λ is 247 × 10⁻¹⁶ Ω m² in the ab plane and 166 along c, with a harmonic mean of 213.", "The mean plasma frequency is 0.39 eV for the majority spin and 0.38 eV for the minority spin, which add in squares. In these sums the two spins have 0.07 and 0.11 states per eV and atom, with root-mean-square velocities of 1.41 and 1.12 × 10⁵ m/s. With one relaxation time, the current's spin polarisation is 3%, in favour of the majority spin.", "In this method it has few carriers, whose number rests on a slight overlap of the bands, so these figures are only rough.", "The remaining notes are on the crystal's structure and ground state.", "The crystal's relaxation moved far from the starting structure.", "The crystal's strongest bonds, judged by their lengths, formed layers before its relaxation, and now form a three-dimensional network.", "The magnetic order is undecided, since the lowest states are too close to rank with confidence.", "The ground state's bands, in r²SCAN+rVV10, touch or overlap only slightly, and that functional can close a real gap."]}, "run_times": {"this_property": ["r²SCAN+rVV10 single point with band energies, 5 runs (13 atoms, 384 k-points, spin-polarised): from 18 s (bands at 37 k-points) to 40 s (bands at 320 k-points) on 16 vCPUs (AMD EPYC), summing to 2.4 min.", "BoltzTraP2, band interpolation and Boltzmann transport, 3 runs (13 atoms, 6 bands): from 2 s (37 irreducible k-points) to 3 s (223 irreducible k-points) on 4 vCPUs (Intel Xeon), summing to 7 s.", "Together these used 39 vCPU-minutes."]}}